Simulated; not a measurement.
{"formula": "BaSrAuSb", "space_group": "F-43m", "property": "effective masses", "method": {"name": "r²SCAN+rVV10 without spin–orbit coupling or phonons, as the bare bands' conductivity masses, averaged over each edge's carriers at 300 K", "program": "The DFT code and BoltzTraP2 26.3.1", "known_error": "In our tests against HSE06 with spin–orbit coupling, r²SCAN's mean masses were 8% off for the electrons of 12 semiconductors and 13% off for the holes of nine, which were mostly too light."}, "notes": ["The distance to the next band is the least at one k-point, among the states within 0.1 eV of the edge.", "Spin–orbit coupling on its heavy atoms can change the masses markedly.", "Coordinates of k are in the reciprocal axes of the conventional cell.", "The remaining notes are on the crystal's structure and ground state.", "Without spin–orbit coupling, a narrow gap in r²SCAN+rVV10 of a compound of Sb, Te, Hg or Tl can be too wide as well as too narrow."], "caution": "Some of these results are doubtful; see the notes after them.", "structure": {"cell": {"a": 8.028}, "sites": [["Ba", "4a", 0, 0, 0], ["Sr", "4b", 0.5, 0.5, 0.5], ["Au", "4c", 0.25, 0.25, 0.25], ["Sb", "4d", 0.75, 0.75, 0.75]], "relaxed_in": "r²SCAN+rVV10", "starting_structure": "a calculated one from the Alexandria database"}, "values": {"electron_mass_mₑ": 0.18, "electron_density_of_states_mass_mₑ": 1.0, "effective_density_of_conduction_states_at_300_K_per_cm3": 2.6e+19, "conduction_bottom_at": "near k = (0.42, 0, 0)", "distance_to_the_next_conduction_band_eV": 0.83, "hole_mass_mₑ": 0.28, "hole_density_of_states_mass_mₑ": 1.5, "effective_density_of_valence_states_at_300_K_per_cm3": 4.7e+19, "valence_top_at": "L", "distance_to_the_next_valence_band_eV": 0.84}, "ground_state": {"method": "r²SCAN+rVV10", "program": "dft", "energy_above_hull_meV_per_atom": 29, "magnetic_order": "none"}, "notes_on_the_results": {"notes": ["HSE06 puts the valence top near k = (0.4, 0.4, 0.4), so the holes' masses may differ from these."]}, "run_times": {"this_property": ["r²SCAN+rVV10 single point with band energies, 5 runs (4 atoms, 6×6×6 k-mesh): from 7 s (bands at 1 k-point) to 17 s (bands at 242 k-points) on 4 vCPUs (AMD EPYC), summing to 66 s.", "r²SCAN+rVV10 single point with band energies, 2 runs (4 atoms, 6×6×6 k-mesh, bands at 320 k-points): 10 to 11 s each on 16 vCPUs (AMD EPYC).", "BoltzTraP2, band interpolation and Boltzmann transport (4 atoms, 3 bands, 588 irreducible k-points): 25 s on 4 vCPUs (AMD EPYC).", "Together these used 12 vCPU-minutes."]}}